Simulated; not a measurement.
{"formula": "Sr5Ag2Sn", "space_group": "I4/mcm", "property": "orbital make-up of the electronic states", "method": {"name": "r²SCAN, with Löwdin's projections of the states", "program": "our DFT code", "known_error": "In our tests on 61 crystals, our DFT code and VASP agreed within 0.05 eV on a centre and 1 point on a share nine times in ten, but another choice of orbitals often changes a share by 10 to 60% of itself, and typically moves a centre by 0.1 eV, or by 0.3 for an early metal's d and 0.7 for a metal's p."}, "notes": ["Our DFT code projects the states on free atoms' orbitals, made orthogonal by Löwdin's method, and our own script averages over energy, so counts and shares are approximate.", "A shell's centre is the mean energy of the middle 80% of its filled states, over all its element's atoms, and its marks are the means around their 10% and 90% points. Its count includes its share of the bonds, so a formally empty shell has one too.", "Energies are from the Fermi level, and states are counted down to −12 eV, or −17 for Sn 5s and Sn 5p. A shell may have gaps between its marks, so its centre is a mean and needn't be a level. Weight in a distant band can pull a mark far out, and the centre too.", "Densities of states are of both spins, and are converged to about 5%, except beside narrow peaks and in dips. Those at the Fermi level are averaged over about 0.1 eV, so beside a steep edge they take in its tail.", "The rest of the states lies in shells that aren't named, such as most elements' outer s, or in no orbital, as between the atoms. Most metals' empty p shells aren't projected on, so their neighbours' counts and shares take in part of that weight.", "The empty d shell of Sr is projected on for the shares, and not for the counts.", "The d shell of Sr is wide enough to take in part of the neighbours' states, so its weight at the Fermi level can be too high.", "These states are calculated without spin–orbit coupling, which would split Sn 5p."], "structure": {"cell": {"a": 8.533, "c": 15.897}, "sites": [["Sr", "4c", 0, 0, 0], ["Sr", "16l", 0.1757, 0.6757, 0.1432], ["Ag", "8h", 0.3845, 0.8845, 0], ["Sn", "4a", 0, 0, 0.25]], "relaxed_in": "r²SCAN", "starting_structure": "a calculated one from the Alexandria database"}, "values": {"filled_shells": {"Ag 4d": {"electrons_per_atom": 9.9, "centre_eV": -4.98, "lower_mark_eV": -5.4, "upper_mark_eV": -4.6}, "Sn 5s": {"electrons_per_atom": 1.8, "centre_eV": -6.91, "lower_mark_eV": -7.0, "upper_mark_eV": -4.9}, "Sn 5p": {"electrons_per_atom": 4.4, "centre_eV": -1.46, "lower_mark_eV": -2.3, "upper_mark_eV": -0.4}}, "states_at_the_fermi_level_per_eV_per_atom": 0.5, "mean_states_per_eV_per_atom_in_ranges_from_the_fermi_level": {"−1.5 to 0 eV": 0.53, "−0.3 to 0 eV": 0.71, "0 to 0.3 eV": 0.53, "0 to 1.5 eV": 0.86}, "shares_at_the_fermi_level_percent": {"Sr 4d": 55, "Sn 5p": 16, "Ag 4d": 1, "the rest": 28}, "states_at_the_fermi_level_per_eV_per_atom_of_its_element": {"Sr 4d": 0.44, "Ag 4d": 0.019, "Sn 5s": 0.013, "Sn 5p": 0.63}}, "ground_state": {"method": "r²SCAN", "program": "our DFT code", "energy_above_hull_meV_per_atom": 25, "magnetic_order": "none"}, "notes_on_the_results": {"notes": ["Within 1.5 eV of the Fermi level the density of states, per eV and atom and averaged over about 0.1 eV, is highest (1.76) at the upper end of that range. Within 1.5 eV of the Fermi level it is lowest (0.14) at −1.00 eV."]}, "run_times": {"this_property": ["Our DFT code, r²SCAN single point with density of states, 2 runs (16 atoms, 5×5×5 k-mesh, 9×9×9 k-mesh for the density of states): 51 to 52 s each on 16 vCPUs (AMD EPYC).", "Of these, the runs added for the analysis of the shells (methods run: r²SCAN) used 14 vCPU-minutes.", "Of these, the runs added for the analysis of the Fermi level (methods run: r²SCAN) used 14 vCPU-minutes.", "A calculation may also rest on runs that weren't added for it."]}}